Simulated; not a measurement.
{"formula": "SrBe2(PO4)2", "space_group": "P2_1/c", "property": "band gap under pressure", "method": {"name": "r²SCAN, from cells of slightly less and more volume with the shape and atoms relaxed, at 0 K", "program": "dft", "known_error": "In our tests of r²SCAN on nine mostly stiff crystals without moments, the gap's dE/d ln V was on average 1.0 eV from the measured one and its dE/dP 7 meV per GPa, though a soft crystal's error per GPa can be many times that."}, "notes": ["The remaining notes are on the crystal's structure and ground state.", "The gap in r²SCAN is typically 20 to 30% too narrow, by our tests."], "values": {"gap_slope_with_pressure_meV_per_GPa": 71.7, "gap_slope_with_log_volume_eV": -5.79, "least_direct_gap_slope_with_log_volume_eV": -5.51, "hydrostatic_bulk_modulus_GPa": 80.7}, "structure": {"cell": {"a": 8, "b": 8.994, "c": 8.414, "beta": 90.13}, "sites": [["Sr", "4e", 0.2443, 0.0877, 0.3906], ["Be", "4e", 0.071, 0.081, 0.7726], ["Be", "4e", 0.4264, 0.693, 0.4366], ["P", "4e", 0.0637, 0.6953, 0.4335], ["P", "4e", 0.4378, 0.0857, 0.7684], ["O", "4e", 0.0095, 0.5879, 0.2997], ["O", "4e", 0.0492, 0.6426, 0.8719], ["O", "4e", 0.0626, 0.1812, 0.9296], ["O", "4e", 0.2392, 0.6617, 0.4914], ["O", "4e", 0.2592, 0.0934, 0.6986], ["O", "4e", 0.4436, 0.1867, 0.9139], ["O", "4e", 0.4438, 0.6385, 0.8649], ["O", "4e", 0.494, 0.5731, 0.3054]], "relaxed_in": "r²SCAN", "starting_structure": "a calculated one from the Materials Project"}, "ground_state": {"method": "r²SCAN", "program": "dft", "energy_above_hull_meV_per_atom": 0, "band_gap_eV": 6.54, "magnetic_order": "none"}, "notes_on_the_results": {"notes": ["With 2% less and more volume (steps of 0.02 in ln V), and the shape and atoms relaxed, the pressure changes by +1.61 and −1.62 GPa, which is a bulk modulus of 80.7 GPa. Each 1% of volume changes a by 0.16%, b by 0.24% and c by 0.61%, and the angles too.", "The r²SCAN gap changes by +115 meV when squeezed and by −117 meV when stretched, so dE/d ln V is −5.79 eV and dE/dP is 71.7 meV per GPa.", "The least direct gap changes by +109 meV when squeezed and by −111 meV when stretched, so its dE/d ln V is −5.51 eV and its dE/dP is 68.3 meV per GPa."]}, "run_times": {"this_property": ["r²SCAN relaxation in a fixed cell, 9 runs (52 atoms, 72 k-points): from 31 s (4 steps) to 91 s (6 steps) on 16 vCPUs (AMD EPYC), summing to 7.9 min.", "r²SCAN single point with band energies, 3 runs (52 atoms, 3×3×3 k-mesh): from 24 s to 31 s (both of those: bands at 46 k-points) on 16 vCPUs (AMD EPYC), summing to 85 s.", "Together these used 2.5 vCPU-hours."]}}